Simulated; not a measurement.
{"formula": "MgPd4Te", "space_group": "Amm2", "property": "Bader charges", "method": {"name": "r²SCAN, with Bader's analysis of the density", "program": "our DFT code", "known_error": "In our tests on over 100 crystals, our DFT code's and VASP's mean charges of an element differed by 0.01 e in the median, and by about 0.3 e at most, in perchlorates, where our DFT code's match a calculation with all the electrons."}, "notes": ["Sites are numbered by element in the order of the structure's list, and are given only where an element's atoms differ by 0.05 e or more.", "A Bader charge is not an oxidation state: in a salt it's usually smaller, and in an alloy it also counts how the atoms share the space.", "Our own script averages the atoms' charges, and gives any maximum of the density on a bond between two like atoms of a non-metal or metalloid to those atoms.", "Electrons between the atoms, as in an electride, count as an atom's unless the density has a maximum there.", "The values leave out spin–orbit coupling."], "structure": {"cell": {"a": 4.706, "b": 8.64, "c": 4.842}, "sites": [["Mg", "2a", 0, 0, 0], ["Pd", "4d", 0, 0.1646, 0.482], ["Pd", "4e", 0.5, 0.1639, 0.1153], ["Te", "2b", 0.5, 0, 0.5943]], "relaxed_in": "r²SCAN", "starting_structure": "a calculated one from the Alexandria database"}, "values": {"mean_charges_e": {"Mg": 1.61, "Pd": -0.43, "Te": 0.11}, "charges_of_unlike_sites_e": {"Pd1": -0.49, "Pd2": -0.37}, "mean_basin_volumes_Å3": {"Mg": 5.6, "Pd": 18.1, "Te": 20.4}}, "ground_state": {"method": "r²SCAN", "program": "our DFT code", "energy_above_hull_meV_per_atom": 85, "magnetic_order": "none"}, "run_times": {"this_property": ["Our DFT code, r²SCAN single point with Bader charges (6 atoms, 900 k-points): 37 s on 4 vCPUs (AMD EPYC)."]}}